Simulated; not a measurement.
{"formula": "Ti3AuAl2", "space_group": "P4/mmm", "property": "orbital make-up of the electronic states", "method": {"name": "r²SCAN, with Löwdin's projections of the states", "program": "our DFT code", "known_error": "In our tests on 61 crystals, our DFT code and VASP agreed within 0.05 eV on a centre and 1 point on a share nine times in ten, but another choice of orbitals often changes a share by 10 to 60% of itself, and typically moves a centre by 0.1 eV, or by 0.3 for an early metal's d and 0.7 for a metal's p."}, "notes": ["Our DFT code projects the states on free atoms' orbitals, made orthogonal by Löwdin's method, and our own script averages over energy, so counts and shares are approximate.", "A shell's centre is the mean energy of the middle 80% of its filled states, over all its element's atoms, and its marks are the means around their 10% and 90% points. Its count includes its share of the bonds, so a formally empty shell has one too.", "Energies are from the Fermi level, and states are counted down to −12 eV, or −17 for Ti 3d and Al 3p. A shell may have gaps between its marks, so its centre is a mean and needn't be a level. Weight in a distant band can pull a mark far out, and the centre too.", "Densities of states are of both spins, and are converged to about 5%, except beside narrow peaks and in dips. Those at the Fermi level are averaged over about 0.1 eV, so beside a steep edge they take in its tail.", "The rest of the states lies in shells that aren't named, such as most elements' outer s, or in no orbital, as between the atoms. Most metals' empty p shells aren't projected on, so their neighbours' counts and shares take in part of that weight.", "These states are calculated without spin–orbit coupling, which would split Au 5d.", "The remaining notes are on the crystal's structure and ground state.", "r²SCAN can give a metal moments that are too large, or that the real one lacks, and can choose the wrong order."], "structure": {"cell": {"a": 2.847, "c": 12.128}, "sites": [["Ti", "1a", 0, 0, 0], ["Ti", "2g", 0, 0, 0.3317], ["Au", "1d", 0.5, 0.5, 0.5], ["Al", "2h", 0.5, 0.5, 0.1657]], "relaxed_in": "r²SCAN", "starting_structure": "a calculated one from the Alexandria database"}, "values": {"filled_shells": {"Ti 3d": {"electrons_per_atom": 3.0, "centre_eV": -1.57, "lower_mark_eV": -4.7, "upper_mark_eV": -0.3}, "Au 5d": {"electrons_per_atom": 9.6, "centre_eV": -5.37, "lower_mark_eV": -6.7, "upper_mark_eV": -3.5}, "Al 3p": {"electrons_per_atom": 2.5, "centre_eV": -3.02, "lower_mark_eV": -6.6, "upper_mark_eV": -1.0}}, "states_at_the_fermi_level_per_eV_per_atom": 0.6, "mean_states_per_eV_per_atom_in_ranges_from_the_fermi_level": {"−1.5 to 0 eV": 0.72, "−0.3 to 0 eV": 0.66, "0 to 0.3 eV": 0.67, "0 to 1.5 eV": 0.83}, "shares_at_the_fermi_level_percent": {"Ti 3d": 77, "Al 3p": 8, "Au 5d": 3, "the rest": 11}, "states_at_the_fermi_level_per_eV_per_atom_of_its_element": {"Ti 3d": 0.94, "Au 5d": 0.12, "Al 3p": 0.15}}, "ground_state": {"method": "r²SCAN", "program": "our DFT code", "energy_above_hull_meV_per_atom": 55, "magnetic_order": "antiferromagnetic"}, "notes_on_the_results": {"notes": ["Within 1.5 eV of the Fermi level the density of states, per eV and atom and averaged over about 0.1 eV, is highest (1.12) at the upper end of that range. Within 1.5 eV of the Fermi level it is lowest (0.57) at −1.15 eV.", "The remaining notes are on the crystal's structure and ground state.", "The crystal lies 55 meV per atom above another structure of this formula, one from OQMD in space group Cmmm."]}, "run_times": {"this_property": ["Our DFT code, r²SCAN single point with density of states, 3 runs (12 atoms, 1,587-point k-mesh for the density of states, spin-polarised): from 46 s (432 k-points) to 93 s (1,083 k-points) on 16 vCPUs (Intel Xeon), summing to 3.7 min."]}}